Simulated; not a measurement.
{"formula": "Zr3TiO8", "space_group": "I-42m", "property": "point defect", "of": {"defect": "Nb on Ti's site"}, "method": {"name": "r²SCAN supercell at one k-point, searched from several starting structures in PBEsol, relaxed in VASP, given its energies by single points in our DFT code, corrected for its size, and set against HSE06's band edges", "program": "VASP 6.6.1 for the supercells' structures, with our DFT code for their energies, our DFT code for the band edges and the permittivity, and pydefect 0.10.1 for the correction", "known_error": "Twenty donors' levels were 0.15 eV from measured ones on average, but the seven deeper than 0.1 eV were 0.4 off and the worst 1.4; formation energies were 0.5 eV off for Schottky and Frenkel pairs, nearly all in halides, and a like calculation of neutral oxygen vacancies was 0.8 eV off. All those tests but the oxygen vacancies' had VASP's energies for the supercells, and not our DFT code's. The cells weren't relaxed again in our DFT code, which would usually change the energies only slightly. A capture's relaxation and emission peak are more sensitive to that."}, "notes": ["Charges from +1 to −1 were calculated, in a supercell of 60 atoms whose images lie 9.5 Å apart. There, at one mean-value k-point, away from Γ, VASP relaxed seven defect structures with PBEsol, and then, with r²SCAN, the best at each charge that the defect held. A relaxation stops, often at its first step in the second functional, once it is predicted to gain under 4 meV more in the first or 8 meV in the second, and that gain is counted. One that runs out of steps may have up to 50 meV left. The size correction (after Kumagai and Oba) uses a static permittivity of 18 to 49 by axis.", "Only the nearest neighbours are listed, so longer bonds may be left out. In such a compound of Ti, HSE06's gap may be too wide as well as too narrow, and the levels' depths err with it. The edges' error also passes into the formation energies of charged states, and of those with a shallow or localised carrier.", "The remaining notes are on the crystal's structure and ground state.", "In a wide-gap oxide of Ti, V, Nb, Ta, Mo or W, the gap in r²SCAN is typically 0 to 15% below the measured edge of absorption, by our tests."], "caution": "Some of these results are doubtful; see the notes after them.", "structure": {"cell": {"a": 5.041, "c": 10.462}, "sites": [["Zr", "2a", 0, 0, 0], ["Zr", "4d", 0, 0.5, 0.25], ["Ti", "2b", 0, 0, 0.5], ["O", "8i", 0.2073, 0.2073, 0.1572], ["O", "8i", 0.2222, 0.2222, 0.4085]], "relaxed_in": "r²SCAN", "starting_structure": "a calculated one from the Materials Project"}, "values": {"host_band_gap_eV": 5.13, "stable_charges": [1, 0], "further_charges_may_be_stable": true, "transition_levels": [{"charges": "+1/0", "above_valence_band_eV": 4.36, "below_conduction_band_eV": 0.77}], "formation_energy_with_fermi_level_at_valence_band_top_eV": {"+1": -3.57, "0": 0.79}, "formation_energy_with_fermi_level_in_mid_gap_eV": -1.01, "growth_for_these_energies": {"favours_the_defect": "most", "chemical_potentials_from_elements_at_0_K_eV": {"Nb": -2.4, "Ti": -3.81}, "in_equilibrium_with": ["the phases into which the crystal would decompose, in its place", "solid ZrO₂ from the Materials Project", "solid Ti₁₅NbO₃₂ from the Materials Project"]}, "unpaired_electrons": {"+1": 0, "0": 1}, "capture_of_a_carrier": {"charge_before": 0, "captures": "hole", "zero_phonon_line_eV": 4.36, "relaxation_energy_eV": null, "mean_phonon_energy_meV": null, "huang_rhys_factor": null, "classical_barrier_to_nonradiative_capture_eV": null, "emission_peak_if_radiative_eV": null, "emission_width_at_300_K_eV": null}}, "ground_state": {"method": "r²SCAN", "program": "our DFT code", "energy_above_hull_meV_per_atom": 22, "magnetic_order": "none"}, "notes_on_the_results": {"notes": ["Aligned by the mean electrostatic potential, HSE06's valence-band top lies 0.69 eV below r²SCAN's, and its conduction-band bottom 0.59 eV above r²SCAN's, whose gap is 3.85 eV with the supercell's settings. Unless it is said below, a deep level stays put while those edges move, so its depth changes by that edge's shift.", "The formation energies and levels are from single points in our DFT code with r²SCAN, at the same k-point, on the structures that VASP relaxed: the perfect cell's and the defect's at charges of +1 and 0. The elements' energies are our DFT code's too, as the chemical potentials are. The structures, the spins, the orbitals that decide which states count and the relaxation that follows a capture are VASP's. So are r²SCAN's own gap and band edges above, and the energy by which the perfect crystal traps a carrier, which therefore compares only roughly with the energies here.", "At a charge of +1, it has 4 O at 1.90 Å, where Ti had 4 O at 1.85 Å. At a charge of 0, with one unpaired electron and 90% of the atoms' spin on one Nb, it has 4 O at 1.99 Å, where Ti had 4 O at 1.85 Å.", "These energies put the crystal 22 meV per atom above its competing phases of other formulas, which is within the functional's error, so it is taken as level with them, which narrows the chemical potentials' range or fixes them.", "At a charge of 0 the defect can capture a hole from the valence-band top, which frees 4.36 eV. The energy that the atoms then give to phonons is too sensitive to the small forces that were left on the initial structure, so it isn't given, and nor is what follows from it. Any error in HSE06's gap passes into these energies. The hole is taken from its band's edge, though by this method it first traps itself in this crystal, by 0.44 eV, which would lower the zero-phonon line by as much.", "Where Nb has a partly filled d or f shell, its levels are less sure, since r²SCAN misplaces such a shell. At a charge of −1 the extra electrons spread widely from each of the search's usual starting structures that settled in PBEsol, whose conduction band lies too low. A DX centre isn't ruled out.", "O₂ is taken as no richer than at 1000 K and 1 bar, and all else is at 0 K. With the Fermi level less than 3.57 eV above the valence-band top its energy is below zero, so it would form until it had pushed the Fermi level back."]}, "run_times": {"this_property": ["Our DFT code, r²SCAN single point, 4 runs: from 4 s (12 atoms, 75 k-points) to 88 s (60 atoms, 1 k-point, spin-polarised) on 4 vCPUs, summing to 2.3 min.", "Our DFT code, HSE06 single point with band energies (12 atoms, 75 k-points, bands at 6 k-points): 58 s on 16 vCPUs (AMD EPYC).", "Our DFT code, r²SCAN single point with band energies (12 atoms, 147 k-points, bands at 4 k-points): 7 s on 4 vCPUs (AMD EPYC).", "Our DFT code, r²SCAN DFPT Γ-point phonons, permittivity and Born charges with their ground state (12 atoms, 75 k-points, further k-points of its own for the field's response): 16 s on 16 vCPUs (Intel Xeon).", "pydefect, finite-size charge corrections, 8 runs: 2 to 4 s each on 4 vCPUs (AMD EPYC), summing to 20 s.", "Its runs, timed or not, include those on the perfect crystal, and any on an element, but not those behind its hull of competing phases."]}}